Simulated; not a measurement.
{"material": "amorphous SiO₂/largely crystalline HfO₂ with an oxide layer of 75% W and 25% Y", "family": "dipole layers between amorphous silica and largely crystalline hafnia", "design": {"dopant": "Y", "codopant": "W", "share": 75}, "added_cations_1e14_per_cm2": {"W": 5.44, "Y": 1.81}, "method": "Learned potentials made this structure. NEP89 quenched the two films, and PET-MAD relaxed them, and then, with every mass set to 25 u, melted the middle of the stack at 5000 K, held it at 3200 K for 4.5 ps, cooled it to 1400 K in 9 ps and then to 100 K, and relaxed it. r²SCAN at 500 eV (PAW, Γ point, dipole correction) then relaxed it for up to 12 steps, towards 0.12 eV/Å. Atoms tagged 0 stayed where the potentials put them, and those tagged 2 moved as one body. The undoped stacks' and crystalline oxides' values were calculated beforehand in the DFT code, with the same PAW files. A threshold shift is the vacuum step of a blank, which is the same stack with a layer of HfO₂, less this stack's.", "check_against_measurements": "This method missed its check: for six elements, differences between mean shifts were 0.32 V off, where 0.25 was allowed and predicting no change gives 0.44. That supports a large change's direction, and not its size. The other quantities are unchecked. No measured shift was compared for W. Measured with Y alone, in other stacks: −0.14 V for 0.1 nm of its oxide, and −0.22 V for 0.7 nm (Zheng et al., IEEE Transactions on Electron Devices, 2022).", "limits": "There is no silicon channel, gate metal or fixed charge, and the layer was put at the interface by hand. The potentials have no explicit long-range electrostatics. PET-MAD's energies favour large dipoles more than r²SCAN's do, so it probably exaggerates differences between layers. The slab's free faces can set its gap. The melt's height is fixed by an assumed volume for each oxide, which the added thickness mostly repeats.", "note": "This is one small glass. Its step scatters from glass to glass by 0.6 to 1.2 V, depending on the layer, so only the mean of many is a prediction. A state's shares are as the DFT code divides it among the atoms, and another division would give other shares.", "zero_of_the_shifts": "The blank only adds HfO₂ to HfO₂, which should shift nothing, yet its vacuum step lies 0.26 ± 0.05 V from that of the stack with no layer, for an unknown cause. So the zero of these shifts is unsure by about that much, and those from the blank were mostly more negative than the measured ones. This layer's mean shift is negative from the blank and positive from the stack with no layer, so the calculation doesn't show which way it moves a threshold.", "threshold_shift_of_all_cells_V": {"mean": -0.235, "standard_error": 0.076, "cells": 127, "mean_from_the_stack_with_no_layer": 0.027}, "r2SCAN": {"vacuum_step_hafnia_less_silica_eV": -2.492, "slab_gap_eV": 2.784, "highest_filled_state_shares": {"O": 0.93, "Si": 0.03, "Hf": 0.0, "Y": 0.04, "W": 0.0}, "lowest_empty_state_shares": {"O": 0.39, "Si": 0.0, "Hf": 0.05, "Y": 0.0, "W": 0.56}, "threshold_shift_V": 1.202, "largest_force_left_eV_per_angstrom": 0.074, "dopants": {"W": {"effective_coordination_number": 4.18, "oxygen_bond_angstrom": 1.815, "share_of_its_oxygens_on_Si": 0.04, "share_of_its_oxygens_on_Hf": 0.44}, "Y": {"effective_coordination_number": 5.17, "oxygen_bond_angstrom": 2.253, "share_of_its_oxygens_on_Si": 0.27, "share_of_its_oxygens_on_Hf": 0.09}}, "Si_O_Si_bridges": 46, "oxygens_on_one_Si": 4, "O_O_bonds": 0}, "structure_from_the_learned_potentials": {"cell_angstrom": [10.5, 10.5, 31.0], "elements": "O Si O Si O O O Si Si Si Si O O O O O O O Si O O O O O O O O Si Si O O O Si Si Si Si O O O O O Si O Si Si O O Si O O O Si Si Si O O Si O O O O O O O O O O Si Si O O Si O O O Hf Hf O O O O Hf Hf O O Hf O O O Hf Hf O Hf O O O O O O Hf Hf Hf O Hf Hf O O O O O O O O O Hf Hf Hf O O O O Hf Hf O O O Hf O O Hf O Hf Hf O Hf O O O O Hf O O O O O O Y Y W O O W O W O O O O O O O O O O W W O W O O O O O", "tags": "00011100100010000111001100100010110000110000111000011111110011111011111012211122112222122111112111222211121111111112222122222211112121212212222211111111111111111111111111111", "positions_angstrom": [[5.39, 8.342, 6.102], [2.246, 3.444, 6.186], [2.34, 6.485, 8.17], [2.319, 8.911, 11.812], [9.174, 5.182, 10.955], [6.054, 9.358, 12.996], [1.194, 2.421, 5.468], [0.856, 8.887, 6.684], [7.908, 4.378, 10.363], [4.861, 2.137, 6.8], [2.404, 6.354, 6.541], [0.125, 1.775, 7.793], [9.623, 9.333, 10.58], [1.341, 10.381, 6.247], [5.27, 7.155, 8.418], [6.27, 3.005, 6.812], [5.158, 4.375, 8.661], [3.397, 3.684, 10.426], [1.55, 1.263, 11.468], [5.623, 6.784, 12.791], [3.773, 2.955, 5.893], [7.704, 4.504, 8.696], [8.737, 9.722, 13.018], [3.559, 4.506, 13.022], [3.962, 6.274, 6.172], [1.108, 8.76, 8.282], [2.395, 8.052, 10.432], [6.443, 4.4, 7.665], [5.823, 9.786, 6.716], [7.312, 9.922, 6.127], [7.356, 0.221, 10.43], [1.628, 7.661, 5.946], [6.762, 5.618, 12.899], [6.996, 1.681, 11.037], [0.986, 2.712, 8.773], [5.941, 8.342, 9.273], [6.418, 5.698, 6.673], [5.719, 9.681, 8.344], [2.551, 10.492, 11.523], [0.812, 8.771, 12.45], [4.353, 1.982, 8.352], [0.433, 1.247, 6.29], [5.031, 0.62, 6.242], [8.786, 10.09, 6.68], [10.065, 9.752, 12.082], [5.227, 8.43, 10.701], [3.561, 8.404, 12.722], [1.553, 7.498, 9.184], [9.752, 8.802, 6.417], [9.444, 0.815, 5.828], [1.853, 4.984, 5.851], [2.637, 3.961, 11.859], [0.187, 5.173, 10.427], [5.124, 8.219, 12.306], [0.096, 0.784, 12.022], [2.036, 2.517, 12.344], [7.267, 10.356, 13.28], [5.591, 2.304, 10.55], [0.121, 3.906, 9.421], [8.699, 10.322, 8.295], [7.544, 8.246, 9.488], [6.748, 4.936, 11.383], [6.311, 4.606, 14.137], [0.325, 6.613, 9.717], [1.509, 1.72, 9.919], [2.088, 3.343, 7.785], [1.378, 4.954, 11.499], [8.333, 9.658, 9.692], [4.592, 3.098, 9.528], [8.109, 2.78, 10.654], [6.993, 1.326, 12.633], [5.295, 6.881, 6.816], [8.785, 0.515, 21.493], [7.774, 0.6, 25.528], [7.446, 9.35, 23.714], [4.934, 6.039, 21.42], [7.279, 0.556, 20.045], [0.888, 7.758, 21.878], [10.215, 0.604, 25.477], [4.917, 9.356, 23.518], [0.183, 2.082, 17.039], [1.867, 4.148, 20.069], [1.084, 4.1, 24.003], [2.523, 4.098, 25.529], [4.964, 7.604, 25.476], [8.92, 5.85, 25.103], [0.808, 2.407, 19.84], [7.774, 4.1, 25.532], [2.197, 2.35, 23.715], [9.924, 2.29, 21.365], [7.343, 4.102, 19.66], [5.535, 9.85, 19.602], [9.757, 0.698, 18.212], [8.637, 9.605, 19.352], [2.524, 0.599, 25.529], [10.168, 9.884, 16.767], [2.282, 3.322, 15.442], [0.868, 0.629, 21.872], [7.446, 2.351, 23.716], [3.668, 5.849, 25.104], [3.669, 9.348, 25.103], [6.334, 4.101, 24.004], [2.686, 9.037, 17.151], [9.758, 5.828, 21.437], [10.008, 9.346, 21.162], [2.196, 9.35, 23.715], [3.658, 0.575, 21.655], [6.033, 7.672, 21.832], [8.141, 6.148, 13.531], [5.301, 2.244, 15.962], [3.545, 7.589, 21.732], [5.823, 4.13, 21.841], [6.164, 0.549, 21.816], [7.1, 4.725, 17.717], [4.938, 2.254, 21.452], [1.083, 0.6, 24.004], [8.92, 2.35, 25.105], [10.215, 4.105, 25.473], [10.169, 2.357, 23.519], [8.875, 7.644, 21.253], [7.775, 7.6, 25.529], [1.084, 7.6, 24.001], [8.919, 9.35, 25.104], [2.524, 7.598, 25.527], [10.168, 9.359, 23.517], [10.168, 5.858, 23.518], [4.639, 9.275, 21.436], [7.551, 0.832, 17.751], [7.224, 0.171, 14.896], [2.057, 7.396, 20.317], [2.196, 5.848, 23.715], [2.226, 0.847, 20.237], [6.334, 7.6, 24.003], [3.257, 5.645, 20.274], [6.333, 0.599, 24.003], [0.802, 4.009, 21.877], [7.447, 5.849, 23.717], [10.215, 7.605, 25.474], [4.485, 5.241, 16.907], [3.669, 2.349, 25.105], [4.919, 2.355, 23.521], [4.964, 4.104, 25.476], [4.965, 0.601, 25.475], [4.918, 5.858, 23.519], [7.09, 7.626, 18.726], [5.883, 5.537, 19.666], [8.126, 5.381, 15.52], [4.373, 4.08, 14.909], [8.863, 7.493, 18.843], [3.395, 0.742, 18.485], [8.73, 2.11, 19.537], [1.226, 9.231, 15.985], [0.521, 10.456, 19.506], [5.714, 6.247, 17.716], [9.182, 7.034, 17.196], [1.688, 10.338, 14.758], [1.673, 4.36, 18.012], [7.957, 2.732, 15.784], [5.314, 10.154, 16.883], [6.528, 6.844, 16.275], [8.696, 4.03, 21.335], [0.739, 5.799, 20.115], [2.973, 9.24, 19.953], [4.568, 7.658, 18.267], [6.864, 1.436, 16.149], [0.965, 3.621, 16.546], [10.262, 4.652, 15.798], [4.222, 9.651, 18.118], [6.198, 2.352, 19.85], [8.754, 5.74, 19.536], [3.301, 2.77, 20.469], [0.91, 7.712, 15.268], [0.158, 8.072, 19.401]]}, "structure_after_r2SCAN": {"cell_angstrom": [10.5, 10.5, 31.0], "elements": "O Si O Si O O O Si Si Si Si O O O O O O O Si O O O O O O O O Si Si O O O Si Si Si Si O O O O O Si O Si Si O O Si O O O Si Si Si O O Si O O O O O O O O O O Si Si O O Si O O O Hf Hf O O O O Hf Hf O O Hf O O O Hf Hf O Hf O O O O O O Hf Hf Hf O Hf Hf O O O O O O O O O Hf Hf Hf O O O O Hf Hf O O O Hf O O Hf O Hf Hf O Hf O O O O Hf O O O O O O Y Y W O O W O W O O O O O O O O O O W W O W O O O O O", "tags": "00011100100010000111001100100010110000110000111000011111110011111011111012211122112222122111112111222211121111111112222122222211112121212212222211111111111111111111111111111", "positions_angstrom": [[5.39, 8.342, 6.102], [2.246, 3.444, 6.186], [2.34, 6.485, 8.17], [2.336, 8.927, 11.785], [9.163, 5.176, 10.952], [6.105, 9.339, 12.972], [1.194, 2.421, 5.468], [0.856, 8.887, 6.684], [7.904, 4.375, 10.349], [4.861, 2.137, 6.8], [2.404, 6.354, 6.541], [0.125, 1.775, 7.793], [9.624, 9.36, 10.576], [1.341, 10.381, 6.247], [5.27, 7.155, 8.418], [6.27, 3.005, 6.812], [5.158, 4.375, 8.661], [3.388, 3.709, 10.392], [1.594, 1.277, 11.452], [5.575, 6.789, 12.734], [3.773, 2.955, 5.893], [7.704, 4.504, 8.696], [8.78, 9.775, 13.028], [3.551, 4.594, 12.953], [3.962, 6.274, 6.172], [1.108, 8.76, 8.282], [2.412, 8.046, 10.425], [6.443, 4.4, 7.665], [5.823, 9.786, 6.716], [7.312, 9.922, 6.127], [7.348, 0.226, 10.428], [1.628, 7.661, 5.946], [6.727, 5.647, 12.841], [6.984, 1.686, 11.021], [0.986, 2.712, 8.773], [5.941, 8.342, 9.273], [6.418, 5.698, 6.673], [5.719, 9.681, 8.344], [2.588, 10.503, 11.498], [0.83, 8.792, 12.418], [4.353, 1.982, 8.352], [0.433, 1.247, 6.29], [5.031, 0.62, 6.242], [8.786, 10.09, 6.68], [10.092, 9.786, 12.061], [5.209, 8.466, 10.688], [3.57, 8.449, 12.726], [1.553, 7.498, 9.184], [9.752, 8.802, 6.417], [9.444, 0.815, 5.828], [1.853, 4.984, 5.851], [2.635, 3.982, 11.819], [0.174, 5.174, 10.422], [5.122, 8.246, 12.282], [0.136, 0.812, 12.0], [2.105, 2.52, 12.331], [7.29, 10.367, 13.256], [5.575, 2.313, 10.558], [0.121, 3.906, 9.421], [8.699, 10.322, 8.295], [7.54, 8.248, 9.509], [6.733, 4.933, 11.354], [6.287, 4.662, 14.102], [0.325, 6.618, 9.728], [1.539, 1.732, 9.91], [2.088, 3.343, 7.785], [1.344, 4.936, 11.507], [8.328, 9.664, 9.689], [4.588, 3.101, 9.516], [8.102, 2.78, 10.646], [6.992, 1.337, 12.621], [5.295, 6.881, 6.816], [8.607, 0.702, 21.35], [7.577, 0.79, 25.373], [7.249, 9.54, 23.559], [4.769, 6.224, 21.26], [7.092, 0.729, 19.905], [0.722, 7.942, 21.723], [10.018, 0.795, 25.322], [4.72, 9.547, 23.363], [0.13, 2.128, 16.912], [1.704, 4.324, 19.906], [0.886, 4.29, 23.848], [2.326, 4.289, 25.375], [4.767, 7.795, 25.321], [8.723, 6.04, 24.948], [0.636, 2.593, 19.708], [7.577, 4.29, 25.377], [2.0, 2.54, 23.56], [9.748, 2.47, 21.209], [7.205, 4.252, 19.491], [5.349, 10.028, 19.455], [9.565, 0.828, 18.055], [8.463, 9.755, 19.237], [2.327, 0.789, 25.374], [9.946, 9.956, 16.668], [2.215, 3.413, 15.31], [0.697, 0.812, 21.724], [7.249, 2.542, 23.561], [3.471, 6.04, 24.949], [3.472, 9.539, 24.948], [6.136, 4.292, 23.849], [2.473, 9.189, 17.04], [9.599, 6.003, 21.276], [9.836, 9.534, 21.012], [1.999, 9.54, 23.56], [3.48, 0.763, 21.498], [5.854, 7.866, 21.675], [8.092, 6.225, 13.462], [5.191, 2.324, 15.803], [3.372, 7.766, 21.566], [5.628, 4.314, 21.707], [5.976, 0.736, 21.671], [6.966, 4.87, 17.577], [4.759, 2.447, 21.298], [0.886, 0.79, 23.849], [8.723, 2.541, 24.95], [10.018, 4.296, 25.318], [9.972, 2.548, 23.364], [8.715, 7.822, 21.095], [7.578, 7.79, 25.374], [0.887, 7.791, 23.846], [8.722, 9.54, 24.949], [2.327, 7.789, 25.372], [9.971, 9.55, 23.362], [9.97, 6.049, 23.363], [4.445, 9.463, 21.285], [7.34, 0.946, 17.672], [7.2, 0.192, 14.871], [1.885, 7.569, 20.155], [1.999, 6.039, 23.56], [2.055, 1.036, 20.08], [6.136, 7.79, 23.848], [3.089, 5.809, 20.142], [6.136, 0.79, 23.848], [0.629, 4.203, 21.729], [7.249, 6.04, 23.562], [10.018, 7.796, 25.319], [4.32, 5.374, 16.844], [3.472, 2.54, 24.95], [4.722, 2.546, 23.366], [4.767, 4.294, 25.321], [4.768, 0.792, 25.32], [4.72, 6.049, 23.364], [6.923, 7.784, 18.561], [5.74, 5.695, 19.527], [8.048, 5.517, 15.446], [4.318, 4.203, 14.838], [8.696, 7.674, 18.695], [3.242, 0.913, 18.336], [8.564, 2.286, 19.382], [1.006, 9.318, 15.878], [0.327, 10.649, 19.366], [5.554, 6.409, 17.599], [9.034, 7.155, 17.072], [1.434, 10.416, 14.637], [1.546, 4.466, 17.854], [7.872, 2.788, 15.71], [5.116, 10.249, 16.718], [6.351, 6.965, 16.138], [8.527, 4.206, 21.189], [0.574, 5.97, 19.947], [2.78, 9.429, 19.818], [4.382, 7.815, 18.153], [6.743, 1.517, 16.029], [0.877, 3.681, 16.394], [10.149, 4.7, 15.672], [4.031, 9.798, 17.976], [6.028, 2.532, 19.714], [8.589, 5.922, 19.402], [3.125, 2.942, 20.316], [0.735, 7.782, 15.177], [-0.004, 8.245, 19.247]]}, "run_times": ["melt and quench of 2 cells with the learned potential PET-MAD, 64 runs (173 atoms): 2,105 to 6,368 s each on 4 vCPUs (AMD EPYC, Intel Xeon).", "r²SCAN relaxation, 128 runs (173 atoms): 142 to 796 s each on 16 vCPUs (AMD EPYC, Intel Xeon).", "HSE06 single point, 4 runs (173 atoms): 520 to 941 s each on 16 vCPUs (AMD EPYC, Intel Xeon)."]}